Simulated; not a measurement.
{"formula": "Y3MnAu5", "space_group": "R-3", "property": "magnetic ground state among collinear orders", "method": {"name": "r²SCAN", "program": "dft", "known_error": "On metals of V to Ni other than oxides and halides in our tests, it told rightly whether a magnet has a net moment or is an antiferromagnet in 82 of 96, made strong magnets' net moments 14% too large on average, and gave moments to 13 of 22 that have no magnetic order. Its competing phases and elements may have used one too. Put on one zero, their energies agreed within 0.13 meV per atom in nine of ten, but about one magnetic run in fifty ended in another state."}, "notes": ["The moments are spins alone, and a site's is that within a sphere whose radius is about 0.4 of its atom's shortest bond.", "The values with spin–orbit coupling rest on a further run, with no atom moved and the spins started along c. All the others leave it out.", "r²SCAN can give a metal moments that are too large, or that the real one lacks, and can choose the wrong order."], "caution": "Some of these results are doubtful; see the notes after them.", "values": {"magnetic_order": "antiferromagnetic", "kind_of_order_is_decided_in_this_method": false, "net_moment_μB_per_formula_unit": 0.0, "site_moments_μB": {"Mn": [4.21, -4.21]}, "with_spin_orbit": {"sizes_of_spin_moments_μB": {"Mn": 4.21}}, "without_it_on_the_same_k_points": {"sizes_of_spin_moments_μB": {"Mn": 4.21}}, "list_of_orders": [{"order": "parallel spins", "energy_meV_per_magnetic_atom": 0}, {"order": "the ground state's order (spins opposed in none of the Mn–Mn pairs at 4.94 Å and all at 5.59 Å)", "energy_meV_per_magnetic_atom": 0.2}, {"order": "spins opposed in 1/3 of the Mn–Mn pairs at 4.94 Å and all at 5.59 Å", "energy_meV_per_magnetic_atom": 14.6}, {"order": "spins opposed in 2/3 of the Mn–Mn pairs at 4.94 Å and all at 5.59 Å", "energy_meV_per_magnetic_atom": 17.0}, {"order": "spins opposed in all of the Mn–Mn pairs at 4.94 Å and all at 5.59 Å", "energy_meV_per_magnetic_atom": 38}]}, "structure": {"cell": {"a": 8.513, "c": 18.156}, "sites": [["Y", "18f", 0.0104, 0.289, 0.0987], ["Mn", "6c", 0, 0, 0.3462], ["Au", "3a", 0, 0, 0], ["Au", "3b", 0, 0, 0.5], ["Au", "6c", 0, 0, 0.1992], ["Au", "18f", 0.004, 0.3863, 0.9367]], "relaxed_in": "r²SCAN", "starting_structure": "a measured one from the Crystallography Open Database"}, "measured": ["The measured magnetic order is antiferromagnetic, probably in a planar helix, by magnetic susceptibility, on a polycrystal, at low temperature (Samal et al., Journal of the American Chemical Society, 2013).", "A real order can be non-collinear, or repeat over a longer distance than any of the few arrangements that are calculated."], "ground_state": {"method": "r²SCAN", "program": "dft", "energy_above_hull_meV_per_atom": 16}, "notes_on_the_results": {"notes": ["By their coarse meshes of k-points, the list's energies can be several meV off.", "The magnetic order is undecided, since the lowest states are too close to rank with confidence. One of them has a net moment of 4.1 μB per formula unit, and the values are for another. Spins are parallel out to 4.94 Å, and opposed in all of the Mn–Mn pairs at 5.59 Å and in all at 7.80 Å. The spins form alternating (001) layers, 6.1 Å apart.", "This is the lowest state found from nine collinear starts. The list's distances and energies, per Mn, are from rougher runs with fewer k-points, on the structure relaxed from parallel spins. With the full k-points, and relaxed only where that promised a gain, this state lies 3.7 meV per Mn below parallel spins. Relaxing this order promised next to no gain, so its structure is the one to which the parallel start relaxed. The list leaves out further states, from +18.1 up."]}}